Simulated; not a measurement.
{"formula": "Na2ZrGeO5", "space_group": "P2_1/c", "property": "orbital make-up of the electronic states", "method": {"name": "r²SCAN, with Löwdin's projections of the states", "program": "our DFT code", "known_error": "In our tests on 61 crystals, our DFT code and VASP agreed within 0.05 eV on a centre and 1 point on a share nine times in ten, but another choice of orbitals often changes a share by 10 to 60% of itself, and typically moves a centre by 0.1 eV, or by 0.3 for an early metal's d and 0.7 for a metal's p."}, "notes": ["Our DFT code projects the states on free atoms' orbitals, made orthogonal by Löwdin's method, and our own script averages over energy, so counts and shares are approximate.", "A shell's centre is the mean energy of the middle 80% of its filled states, over all its element's atoms, and its marks are the means around their 10% and 90% points. Its count includes its share of the bonds, so a formally empty shell has one too.", "What a shell has below the lowest energy that is counted, as in the 2s bands of N, O and F, is left out, so its count can be short.", "Energies are from the valence-band top, and states are counted down to −12 eV, or −17 for Ge 4s. A shell may have gaps between its marks, so its centre is a mean and needn't be a level. Weight in a distant band can pull a mark far out, and the centre too.", "The shares of the highest filled and the lowest empty state are means over any states that are degenerate with them. Those within 0.3 eV can differ, since a flatter band nearby can outweigh that state.", "The remaining notes are on the crystal's structure and ground state.", "The gap in r²SCAN is typically 20 to 30% too narrow, by our tests."], "caution": "Some of these results are doubtful; see the notes after them.", "values": {"filled_shells": {"Zr 4d": {"electrons_per_atom": 1.8, "centre_eV": -2.96, "lower_mark_eV": -4.8, "upper_mark_eV": -1.3}, "Ge 4s": {"electrons_per_atom": 0.5, "centre_eV": -6.85, "lower_mark_eV": -7.0, "upper_mark_eV": -6.4}, "Ge 4p": {"electrons_per_atom": 1.0, "centre_eV": -3.97, "lower_mark_eV": -4.5, "upper_mark_eV": -2.2}, "O 2p": {"electrons_per_atom": 5.1, "centre_eV": -2.06, "lower_mark_eV": -4.6, "upper_mark_eV": -0.6}}, "shares_within_0.3_eV_of_the_valence_band_top_percent": {"O 2p": 96, "Zr 4d": 2, "the rest": 2}, "shares_within_0.3_eV_of_the_conduction_band_bottom_percent": {"O 2p": 8, "Ge 4s": 7, "Zr 4d": 4, "Ge 4p": 1, "the rest": 81}, "shares_of_the_highest_filled_state_percent": {"O 2p": 98, "the rest": 2}, "shares_of_the_lowest_empty_state_percent": {"Ge 4s": 7, "O 2p": 5, "Zr 4d": 2, "the rest": 86}}, "structure": {"cell": {"a": 14.186, "b": 5.548, "c": 13.877, "beta": 119.51}, "sites": [["Na", "4e", 0.0769, 0.269, 0.4267], ["Na", "4e", 0.179, 0.7313, 0.3499], ["Na", "4e", 0.3221, 0.2554, 0.1717], ["Na", "4e", 0.4223, 0.731, 0.3524], ["Zr", "4e", 0.0624, 0.2323, 0.1934], ["Zr", "4e", 0.4362, 0.7366, 0.6316], ["Ge", "4e", 0.1583, 0.7125, 0.0922], ["Ge", "4e", 0.3399, 0.22, 0.4328], ["O", "4e", 0.0023, 0.5241, 0.2307], ["O", "4e", 0.0904, 0.6902, 0.4543], ["O", "4e", 0.1213, 0.6026, 0.6693], ["O", "4e", 0.1301, 0.0943, 0.6011], ["O", "4e", 0.2023, 0.2169, 0.847], ["O", "4e", 0.2988, 0.7714, 0.6492], ["O", "4e", 0.3588, 0.5887, 0.9685], ["O", "4e", 0.3826, 0.0989, 0.0492], ["O", "4e", 0.4127, 0.201, 0.8659], ["O", "4e", 0.496, 0.0329, 0.7266]], "relaxed_in": "r²SCAN", "starting_structure": "a measured one from the Crystallography Open Database"}, "ground_state": {"method": "r²SCAN", "program": "our DFT code", "energy_above_hull_meV_per_atom": 5, "magnetic_order": "none"}, "notes_on_the_results": {"notes": ["The rest of the states lies in shells that aren't named, such as most elements' outer s, or in no orbital, as between the atoms. At the conduction-band bottom it is so large that the named shells are a poor description. Most metals' empty p shells aren't projected on, so their neighbours' counts and shares take in part of that weight."]}, "run_times": {"this_property": ["Our DFT code, r²SCAN single point with density of states (72 atoms, 45 k-points, 250-point k-mesh for the density of states): 9.4 min on 16 vCPUs (Intel Xeon)."]}}